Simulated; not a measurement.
{"formula": "BaAg8Te6", "space_group": "R-3", "property": "plasma frequency and Fermi velocity", "method": {"name": "r²SCAN+rVV10", "program": "The DFT code and BoltzTraP2 26.3.1", "known_error": "In our tests on 28 metals, its plasma frequencies missed the measured ones by 13% in the median and were mostly too high, most of all in the magnets Fe and FeSn, at 1.7 and 2.6 times the measured."}, "notes": ["BoltzTraP2 interpolated the bands from 266 irreducible k-points. The sums over the Fermi surface are at 300 K, without spin–orbit coupling. The plasma frequency is Drude's, unscreened. All electrons are taken to have one mean free path λ, which isn't calculated. Correlations that make electrons heavier are left out."], "values": {"plasma_frequency_eV": 2.25, "rms_fermi_velocity_1e5_m_per_s": 2.99, "resistivity_times_mean_free_path_1e-16_ohm_m2": 32.4, "lowest_plasma_frequency_eV": 0.9, "highest_plasma_frequency_eV": 2.68, "resistivity_times_mean_free_path_along_best_axis_1e-16_ohm_m2": 23.2, "resistivity_times_mean_free_path_along_worst_axis_1e-16_ohm_m2": 156}, "structure": {"cell": {"a": 7.659, "c": 24.923}, "sites": [["Ag", "6c", 0, 0, 0.4391], ["Ag", "18f", 0.0285, 0.258, 0.1394], ["Ba", "3a", 0, 0, 0], ["Te", "18f", 0.0076, 0.2954, 0.252]], "relaxed_in": "r²SCAN+rVV10", "starting_structure": "a calculated one from the Alexandria database"}, "ground_state": {"method": "r²SCAN+rVV10", "program": "dft", "energy_above_hull_meV_per_atom": 84, "magnetic_order": "none"}, "notes_on_the_results": {"notes": ["The plasma frequency is 2.68 eV in the ab plane and 0.90 along c, with a root mean square of 2.25. On their own k-mesh, these sums have 0.61 states per eV and atom at the Fermi level.", "The resistivity times λ is 23.2 × 10⁻¹⁶ Ω m² in the ab plane and 156 along c, with a harmonic mean of 32.4.", "The remaining notes are on the crystal's structure and ground state.", "The ground state's Fermi level lies about 0.6 eV below a gap of about 1.0 eV, with 2 holes between them for every 15 atoms."]}, "run_times": {"this_property": ["r²SCAN+rVV10 single point with band energies, 5 runs (15 atoms, 100 k-points): from 17 s (bands at 35 k-points) to 76 s (bands at 320 k-points) on 16 vCPUs (AMD EPYC), summing to 4.0 min.", "BoltzTraP2, band interpolation and Boltzmann transport, 3 runs (15 atoms, 5 bands): from 3 s (35 irreducible k-points) to 3 s (266 irreducible k-points) on 4 vCPUs (AMD EPYC), summing to 9 s.", "Together these used 65 vCPU-minutes."]}}